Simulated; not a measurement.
{"property": "binding energies and charge levels of a defect pair", "host": "monoclinic HfO₂", "formula": "HfO2", "space_group": "P2_1/c", "defect": "Ti on a site of Hf next to Zr on a site of Hf", "symbol": "Ti_Hf–Zr_Hf", "method": "The defects' values and the gaps are calculated by DFT, and not measured. The main ones are the hybrid HSE06's, with PBE0's and r²SCAN's beside them where those were obtained. The program is the DFT code, a plane-wave PAW code, at 420 eV, with one mean-value k-point in each supercell. In every functional the cell is held at r²SCAN's lattice, and the host's sites and the distances between them are r²SCAN's. At each charge r²SCAN relaxed many starts in the small cell (sites, bonds made or broken, spins and random moves), and the best of those in the main cell. HSE06 then relaxed the best few at the charges that might be stable, with further starts where a carrier might settle on one atom. PBE0, whose gap is wider, relaxed HSE06's lowest states again. Charged cells have Kumagai and Oba's correction (Phys. Rev. B 89, 195205), by our own code, with the static permittivity. Band edges are the perfect crystal's in the same functional, a hybrid's from a coarse mesh plus r²SCAN's change to a fine one, and they aren't shifted to the measured gap. As a check of the size, r²SCAN's lowest structures were relaxed again in the large cell. There is no spin–orbit coupling, dispersion term or vibrational energy. Each run's spin is collinear and fixed. Open shells with no net spin were tried only on dangling bonds in a covalent crystal, or where some moments had turned over by themselves. Holes on separate anions were mostly tried only with parallel spins, so their net spin is undecided.", "known_error": "Against 60 measured levels of pairs, most of them in Si and none a deep one in an oxide, this method's HSE06 missed by 0.09 eV on average and by at most 0.42, so close levels or spins may be in the wrong order, and 14 of the 60 came out metastable or at or beyond a band's edge. Against 18 measured binding energies HSE06 missed by 0.21 eV on average and by at most 0.74, nearly always binding too strongly. Other functionals' values weren't checked against measurements. Levels in wide-gap oxides and nitrides are probably less sure, since they move with the share of exact exchange. The large cell moved about 95% of r²SCAN's levels and bindings by 0.09 eV or less, though it tends to move a layered host's further. Searching 61 defects again, with three times the random moves, found a lower state in HSE06 for 5 of them, by 0.2 to 0.5 eV, and at 7 of 183 stable charges.", "definitions": "The two parts are nearest neighbours of their kinds of site, and an interstitial lies beside its partner or on an atom beside it. A binding energy is the separate parts' energy less the pair's, so it's positive where they attract. At a fixed charge the parts share it in the cheapest way that their counted states allow, which may leave a hole (h⁺) or an electron (e⁻) to the crystal. At a given Fermi level each has its own stable charge, and electrons come and go at that level. A neutral defect is the lowest of its neutral state and its charged ones with their carriers given to the crystal, at the band's edge or self-trapped. Each charge has the lowest sites, shape and spin that were found for it, so a level may join states on unlike sites. Levels are thermodynamic. Stable charges, structures and unlabelled values are HSE06's. A level at or just beyond an edge is of a localised state, and may lie inside the real gap, above all where HSE06's is too narrow. Another functional's values are for the same charges, from its own valence band, and may lie outside its own gap. They're left out where no such state was obtained in it, or its lowest isn't counted. A state isn't counted if a carrier has over 30% of its weight spread on the far half of the atoms, so shallow, hydrogen-like levels are missing, and such a donor or acceptor shows as charged across the gap. Nor is one in which the host breaks down at an extreme charge, by joining its anions with more holes than the parts bring or by further atoms leaving their sites, though most that have a milder charge's shape do count, as do most pairs with v_O at +2. Such states weren't searched in full. A state's energy is its cell's less the perfect cell's, with its electrons exchanged at the valence band's top and no reservoir for its atoms. Its nearest atoms are in Å from its middle. An atom's moment is the spin in its share of the cell, which can be a neighbour's dangling bond's. A small v is a vacancy.", "band_gap_eV": {"HSE06": 5.69, "PBE0": 6.45, "r2SCAN": 4.59}, "binding_energies": {"at_fixed_charge": [{"reaction": "Ti_Hf(+1) + Zr_Hf(0) → Ti_Hf–Zr_Hf(+1)", "binding_eV": {"HSE06": -0.01, "PBE0": -0.01}}, {"reaction": "Ti_Hf(0) + Zr_Hf(0) → Ti_Hf–Zr_Hf(0)", "binding_eV": {"HSE06": 0.01, "PBE0": 0.01, "r2SCAN": 0.01, "r2SCAN_in_the_large_cell": 0.01}}, {"reaction": "Ti_Hf(-1) + Zr_Hf(0) → Ti_Hf–Zr_Hf(-1)", "binding_eV": {"HSE06": 0.02, "PBE0": 0.02, "r2SCAN": 0.03, "r2SCAN_in_the_large_cell": 0.02}}, {"reaction": "Ti_Hf(-2) + Zr_Hf(0) → Ti_Hf–Zr_Hf(-2)", "binding_eV": {"HSE06": 0.06, "PBE0": 0.06, "r2SCAN": 0.07, "r2SCAN_in_the_large_cell": 0.05}}], "by_fermi_level_in_HSE06": [{"fermi_level": "the host's own trapped hole's", "reaction": "Ti_Hf(+1) + Zr_Hf(0) → Ti_Hf–Zr_Hf(+1)", "binding_eV": {"HSE06": -0.01}}, {"fermi_level": "mid-gap", "reaction": "Ti_Hf(0) + Zr_Hf(0) → Ti_Hf–Zr_Hf(0)", "binding_eV": {"HSE06": 0.01}}, {"fermi_level": "the conduction band's bottom", "reaction": "Ti_Hf(-2) + Zr_Hf(-1) → Ti_Hf–Zr_Hf(-2) + e⁻", "binding_eV": {"HSE06": -0.04}}], "between_neutral_defects_in_HSE06": {"binding_eV": {"HSE06": 0.01}, "with_their_carriers_in_the_crystal": []}, "further_apart_in_r2SCAN": {"charge": 0, "about": "Some pairings beyond nearest neighbours, on the nearest pair's kinds of site, each relaxed once at its spin, with no search. A negative energy means that it's bound more strongly.", "pairings": [{"sites_apart_Å": 4.54, "energy_above_the_nearest_pair_eV": {"r2SCAN": 0.01}}]}}, "stable_charges_in_HSE06": [1, 0, -1, -2], "charge_transition_levels": [{"transition": "(+1/0)", "above_valence_band_eV": {"HSE06": 0.29, "PBE0": 0.67}, "below_conduction_band_in_HSE06_eV": 5.4}, {"transition": "(0/-1)", "above_valence_band_eV": {"HSE06": 3.72, "PBE0": 4.1, "r2SCAN": 3.31, "r2SCAN_in_the_large_cell": 3.32}, "below_conduction_band_in_HSE06_eV": 1.97}, {"transition": "(-1/-2)", "above_valence_band_eV": {"HSE06": 5.27, "PBE0": 5.67, "r2SCAN": 4.4, "r2SCAN_in_the_large_cell": 4.42}, "below_conduction_band_in_HSE06_eV": 0.42}], "parts_alone": {"Ti_Hf": {"stable_charges_in_HSE06": [1, 0, -1, -2], "charge_transition_levels": [{"transition": "(+1/0)", "above_valence_band_eV": {"HSE06": 0.31, "PBE0": 0.69}, "below_conduction_band_in_HSE06_eV": 5.38}, {"transition": "(0/-1)", "above_valence_band_eV": {"HSE06": 3.74, "PBE0": 4.12, "r2SCAN": 3.33, "r2SCAN_in_the_large_cell": 3.33}, "below_conduction_band_in_HSE06_eV": 1.95}, {"transition": "(-1/-2)", "above_valence_band_eV": {"HSE06": 5.31, "PBE0": 5.71, "r2SCAN": 4.45, "r2SCAN_in_the_large_cell": 4.45}, "below_conduction_band_in_HSE06_eV": 0.38}]}, "Zr_Hf": {"stable_charges_in_HSE06": [0, -1], "charge_transition_levels": [{"transition": "(0/-1)", "above_valence_band_eV": {"HSE06": 5.58, "PBE0": 5.99, "r2SCAN": 4.71}, "below_conduction_band_in_HSE06_eV": 0.11}]}}, "states": [{"method": "HSE06", "charge": 1, "stable_for_fermi_levels_eV": [0.0, 0.29], "net_spin_μB": 1, "structure": "One Ti lies on a 7-fold site of Hf, with 7 O at 1.87 to 2.23 Å. One Zr lies on a 7-fold site of Hf, with 7 O at 2.03 to 2.24 Å. Those two atoms are 4.16 Å apart. Its largest moments, in μB, are 0.82 on O.", "energy_eV": {"HSE06": 24759.771}, "of_which_Kumagai_Oba_correction_eV": -0.116, "nearest_atoms": ["Ti -1.53 1.39 0.23", "Zr 1.53 -1.39 -0.23", "O -0.28 2.60 -0.44", "O -2.96 2.37 1.16", "O -0.25 -2.34 -0.42", "O 0.14 0.23 0.48", "O -0.72 1.92 2.06", "O -2.07 -0.09 -1.11", "O -2.56 2.33 -1.36", "O 2.15 -2.81 1.22", "O 0.74 -0.64 -2.06", "O 2.56 -2.86 -1.39", "O 3.06 -0.20 -1.18", "O 2.50 -0.27 1.41", "O -2.48 -0.24 1.43"], "next_state_found": {"method": "HSE06", "higher_by_eV": {"HSE06": 0.19}, "net_spin_μB": 1, "structure": "One Ti lies on a 7-fold site of Hf, with 7 O at 1.86 to 2.32 Å. One Zr lies on a 7-fold site of Hf, with 7 O at 2.05 to 2.25 Å. Those two atoms are 3.90 Å apart. Its largest moments, in μB, are 0.76 on O."}}, {"method": "HSE06", "charge": 0, "stable_for_fermi_levels_eV": [0.29, 3.72], "net_spin_μB": 0, "structure": "One Ti lies on a 7-fold site of Hf, with 7 O at 1.86 to 2.32 Å. One Zr lies on a 7-fold site of Hf, with 7 O at 2.04 to 2.25 Å. Those two atoms are 3.85 Å apart.", "energy_eV": {"HSE06": 24760.059}, "of_which_Kumagai_Oba_correction_eV": 0, "nearest_atoms": ["Ti -1.39 1.31 0.23", "Zr 1.39 -1.31 -0.23", "O -0.35 2.69 -0.48", "O 0.15 0.22 0.47", "O -0.75 1.91 2.03", "O -0.31 -2.41 -0.51", "O -2.98 2.34 1.14", "O -2.10 -0.13 -1.14", "O 0.67 -0.66 -2.12", "O 2.07 -2.80 1.18", "O 2.98 -0.20 -1.20", "O 2.50 -0.27 1.40", "O 2.50 -2.87 -1.43", "O -2.62 2.33 -1.43", "O -2.56 -0.29 1.43"]}, {"method": "HSE06", "charge": -1, "stable_for_fermi_levels_eV": [3.72, 5.27], "net_spin_μB": 1, "structure": "One Ti lies on a 7-fold site of Hf, with 7 O at 2.03 to 2.32 Å. One Zr lies on a 7-fold site of Hf, with 7 O at 2.03 to 2.29 Å. Those two atoms are 3.85 Å apart. Its largest moments, in μB, are 0.89 on Ti.", "energy_eV": {"HSE06": 24763.779}, "of_which_Kumagai_Oba_correction_eV": 0.288, "nearest_atoms": ["Ti 1.42 -1.28 -0.24", "Zr -1.42 1.28 0.24", "O 0.27 0.20 0.54", "O -0.28 -2.39 -0.49", "O -0.28 2.82 -0.48", "O 0.72 -0.65 -2.07", "O -0.70 1.96 2.14", "O -2.12 -0.18 -1.17", "O 2.08 -2.75 1.22", "O 3.03 -0.17 -1.20", "O -3.02 2.42 1.22", "O 2.53 -2.85 -1.41", "O -2.56 -0.26 1.45", "O -2.59 2.35 -1.40", "O 2.60 -0.23 1.45"]}, {"method": "HSE06", "charge": -2, "stable_for_fermi_levels_eV": [5.27, 5.69], "net_spin_μB": 2, "structure": "One Ti lies on a 7-fold site of Hf, with 7 O at 2.14 to 2.34 Å. One Zr lies on a 7-fold site of Hf, with 7 O at 1.96 to 2.31 Å. Those two atoms are 3.90 Å apart. Its largest moments, in μB, are 1.60 on Ti.", "energy_eV": {"HSE06": 24769.047}, "of_which_Kumagai_Oba_correction_eV": 0.765, "nearest_atoms": ["Ti 1.45 -1.29 -0.24", "Zr -1.45 1.29 0.24", "O 0.20 0.27 0.53", "O -0.34 2.85 -0.49", "O -0.36 -2.40 -0.50", "O -0.76 1.97 2.15", "O -2.17 -0.17 -1.19", "O 0.65 -0.60 -2.14", "O -3.07 2.43 1.22", "O 2.08 -2.82 1.27", "O 3.09 -0.13 -1.27", "O -2.60 -0.26 1.44", "O 2.54 -2.90 -1.43", "O -2.64 2.35 -1.43", "O 2.61 -0.20 1.47"], "next_state_found": {"method": "HSE06", "higher_by_eV": {"HSE06": 0.03}, "net_spin_μB": 2, "structure": "One Ti lies on a 7-fold site of Hf, with 7 O at 2.14 to 2.34 Å. One Zr lies on a 7-fold site of Hf, with 7 O at 2.05 to 2.28 Å. Those two atoms are 3.35 Å apart. Its largest moments, in μB, are 1.60 on Ti."}}, {"method": "HSE06", "charge": -3, "stable_for_fermi_levels_eV": null, "net_spin_μB": 1, "structure": "One Ti lies on a 7-fold site of Hf, with 7 O at 2.14 to 2.34 Å. One Zr lies on a 7-fold site of Hf, with 7 O at 2.10 to 2.30 Å. Those two atoms are 4.06 Å apart. Its largest moments, in μB, are 1.61 on Ti and -0.40 on Zr. With opposed moments it may be a broken-symmetry stand-in, in which case the true spin state and the gaps to other spins may differ.", "energy_eV": {"HSE06": 24774.965}, "of_which_Kumagai_Oba_correction_eV": 1.371}, {"method": "HSE06", "charge": -4, "stable_for_fermi_levels_eV": null, "net_spin_μB": 0, "structure": "One Zr lies 0.44 Å from a 7-fold site of Hf, with 7 O at 2.04 to 2.60 Å and 1 Ti at 2.67 Å. One Ti lies 0.33 Å from a 7-fold site of Hf, with 7 O at 1.97 to 2.61 Å and 1 Zr at 2.67 Å. Those two atoms are 2.67 Å apart.", "energy_eV": {"HSE06": 24782.063}, "of_which_Kumagai_Oba_correction_eV": 2.221}], "search": {"charges_tried": [-4, -3, -2, -1, 0, 1, 2, 3], "r2SCAN_relaxations_in_the_small_cell": 371, "r2SCAN_relaxations_in_the_main_cell": 41, "HSE06_relaxations": 21}, "host_crystal": {"lattice": "relaxed in r²SCAN", "primitive_cell_Å": ["5.1140 0.0000 -0.0063", "0.0000 5.1815 0.0000", "-0.8642 0.0000 5.2243"], "atoms_Å": ["Hf 0.8923 0.2168 1.5230", "Hf 3.3574 4.9648 3.6950", "Hf 3.7896 2.8075 1.0828", "Hf 0.4602 2.3740 4.1351", "O -0.1845 3.8465 2.7241", "O 4.4343 1.3350 2.4938", "O 4.0022 1.2557 5.1060", "O 0.2476 3.9258 0.1120", "O 1.6318 0.8613 3.4243", "O 2.6180 4.3202 1.7937", "O 2.1859 3.4521 4.4058", "O 2.0639 1.7294 0.8121"], "static_permittivity_in_r2SCAN_xx_yy_zz": [19.8, 18.3, 15.0], "supercells": {"small": {"atoms": 96, "nearest_image_Å": 10.6}, "main": {"atoms": 144, "nearest_image_Å": 12.4, "matrix": [[-1, 2, -1], [1, 2, 1], [2, -1, -1]], "k_point": [0.23, -0.23, -0.208]}, "large": {"atoms": 288, "nearest_image_Å": 15.9}}}, "notes_on_the_results": {"notes_with_values_in_HSE06_unless_they_name_another_method": ["In HSE06 the host traps a hole by itself, 0.10 eV from the band's edge, so a further one that a defect holds no more than 0.05 eV deeper isn't counted."]}, "run_times": ["search of many r²SCAN relaxations, four at a time, in the small cell, 10 runs (96 atoms): 1,549 to 3,909 s each on 16 vCPUs (AMD EPYC).", "r²SCAN relaxation, in the main cell, 43 runs: 79 to 531 s each on 8 vCPUs (AMD EPYC).", "HSE06 band edges, in the primitive cell (12 atoms): 17 s on 32 vCPUs (AMD EPYC).", "r²SCAN band edges, in the primitive cell, 2 runs (12 atoms): 8 to 42 s each on 32 vCPUs (AMD EPYC).", "HSE06 relaxation, in the main cell, 22 runs: 7 to 33 s each on one H100.", "r²SCAN relaxation, in the large cell: 94 s on 32 vCPUs (AMD EPYC).", "r²SCAN relaxation, in the large cell, 3 runs: 7 to 12 s each on one H100.", "PBE0 relaxation, in the main cell, 6 runs: 6 to 22 s each on one H100.", "PBE0 band edges, in the primitive cell (12 atoms): 15 s on 32 vCPUs (AMD EPYC)."]}